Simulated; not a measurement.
{"formula": "K2Na2Gd4Nb2O13", "space_group": "C2/c", "property": "electric field gradients and quadrupole couplings", "method": {"name": "r²SCAN", "program": "dft", "known_error": "In our tests on 74 crystals, none a known magnet or with a U, 83 quadrupole couplings lay typically 10% from the measured ones, but small ones can be far off, and in four salts with nearly degenerate d orbitals Fe's Mössbauer splittings were mostly 1.6 to 3 times too large."}, "notes": ["The gradients are for atoms at rest. Vzz is the tensor's principal value of largest size. A coupling is the size of eQVzz/h, for the isotope's tabulated quadrupole moment Q (Stone, IAEA, INDC(NDS)-0833, 2021). A site's number counts its element's sites in the structure's order.", "Spin–orbit coupling is left out, which can move the gradients at and beside Gd. In our tests it moved some heavy elements' by next to nothing, and Bi's in Bi₂Se₃ by over half.", "The gradient at Gd1 and Gd2 is less sure than the known error says: in our tests on three metals, Gd's was 0.4 to 1.6 times the measured one.", "The gradients are those of the magnetic state, whose order, uneven filling of the orbitals or slight distortion can give a site a gradient or an asymmetry that the structure's symmetry forbids. Where it makes a site's atoms differ, the largest is given. An NQR line leaves out the hyperfine field of that order, which would split it.", "The remaining notes are on the crystal's structure and ground state.", "In a wide-gap oxide of Ti, V, Nb, Ta, Mo or W, the gap in r²SCAN is typically 0 to 15% below the measured edge of absorption, by our tests.", "r²SCAN can choose the wrong magnetic order, or give one to a crystal that really has none."], "caution": "Some of these results are doubtful; see the notes after them.", "values": {"sites": {"K": {"Vzz_1e21_V_per_m2": 1.34, "asymmetry": 0.79, "isotope": "39K", "quadrupole_coupling_size_MHz": 1.95, "highest_NQR_line_MHz": 1.07}, "Na": {"Vzz_1e21_V_per_m2": 0.7, "asymmetry": 0.25, "Vzz_axis": "at 53° to its shortest bond (to O)", "isotope": "23Na", "quadrupole_coupling_size_MHz": 1.76, "highest_NQR_line_MHz": 0.891}, "Gd1": {"Vzz_1e21_V_per_m2": 9.62, "asymmetry": 0.96, "isotope": "155Gd", "quadrupole_coupling_size_MHz": 296, "highest_NQR_line_MHz": 169}, "Gd2": {"Vzz_1e21_V_per_m2": 11.1, "asymmetry": 0.58, "isotope": "155Gd", "quadrupole_coupling_size_MHz": 341, "highest_NQR_line_MHz": 180}, "Nb": {"Vzz_1e21_V_per_m2": 8.98, "asymmetry": 0.92, "isotope": "93Nb", "quadrupole_coupling_size_MHz": 69.5, "highest_NQR_line_MHz": 10.8}, "O1": {"Vzz_1e21_V_per_m2": 1.92, "asymmetry": 0.81, "isotope": "17O", "quadrupole_coupling_size_MHz": 1.19, "highest_NQR_line_MHz": 0.324}, "O2": {"Vzz_1e21_V_per_m2": 1.43, "asymmetry": 0.29, "isotope": "17O", "quadrupole_coupling_size_MHz": 0.883, "highest_NQR_line_MHz": 0.261}, "O3": {"Vzz_1e21_V_per_m2": -1.41, "asymmetry": 0.78, "isotope": "17O", "quadrupole_coupling_size_MHz": 0.875, "highest_NQR_line_MHz": 0.24}, "O4": {"Vzz_1e21_V_per_m2": -2.37, "asymmetry": 0.86, "isotope": "17O", "quadrupole_coupling_size_MHz": 1.47, "highest_NQR_line_MHz": 0.397}, "O5": {"Vzz_1e21_V_per_m2": 1.22, "asymmetry": 0.77, "isotope": "17O", "quadrupole_coupling_size_MHz": 0.757, "highest_NQR_line_MHz": 0.208}, "O6": {"Vzz_1e21_V_per_m2": -1.65, "asymmetry": 0.59, "isotope": "17O", "quadrupole_coupling_size_MHz": 1.02, "highest_NQR_line_MHz": 0.289}, "O7": {"Vzz_1e21_V_per_m2": 0.67, "asymmetry": 0.25, "isotope": "17O", "quadrupole_coupling_size_MHz": 0.416, "highest_NQR_line_MHz": 0.123}}}, "structure": {"cell": {"a": 24.022, "b": 5.632, "c": 11.151, "beta": 116.38}, "sites": [["K", "8f", 0.2492, 0.0543, 0.1329], ["Na", "8f", 0.1587, 0.4612, 0.5225], ["Gd", "8f", 0.0623, 0.4632, 0.6717], ["Gd", "8f", 0.0626, 0.0463, 0.9496], ["Nb", "8f", 0.1506, 0.0348, 0.2824], ["O", "4e", 0, 0.7424, 0.25], ["O", "8f", 0.0009, 0.2513, 0.4764], ["O", "8f", 0.0999, 0.2311, 0.3396], ["O", "8f", 0.1298, 0.1905, 0.6373], ["O", "8f", 0.1314, 0.2754, 0.1395], ["O", "8f", 0.1345, 0.2265, 0.877], ["O", "8f", 0.2353, 0.0653, 0.376]], "relaxed_in": "r²SCAN", "starting_structure": "a measured one from the Crystallography Open Database"}, "ground_state": {"method": "r²SCAN", "program": "dft", "energy_above_hull_meV_per_atom": 0, "magnetic_order": "antiferromagnetic", "kind_of_order_is_decided_in_this_method": false}, "notes_on_the_results": {"notes": ["Where the asymmetry is near 1, Vzz's sign and axis say little.", "The remaining notes are on the crystal's structure and ground state.", "The magnetic order is undecided, since the lowest states are too close to rank with confidence."]}, "run_times": {"this_property": ["r²SCAN single point with electric field gradients (46 atoms, 64 k-points, spin-polarised): 2.5 min on 16 vCPUs (AMD EPYC)."]}}